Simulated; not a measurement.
{"material": "amorphous SiO₂/largely crystalline HfO₂ with an oxide layer of 50% Eu and 50% Lu, at 10.9×10¹⁴ cations/cm²", "family": "thinner and thicker dipole layers between amorphous silica and largely crystalline hafnia", "design": {"dopant": "Eu", "codopant": "Lu", "share": 50, "cations": 12}, "added_cations_1e14_per_cm2": {"Eu": 5.44, "Lu": 5.44}, "method": "Learned potentials made this structure. NEP89 quenched the two films, and PET-MAD relaxed them, and then, with every mass set to 25 u, melted the middle of the stack at 5000 K, held it at 3200 K for 4.5 ps, cooled it to 1400 K in 9 ps and then to 100 K, and relaxed it. r²SCAN in VASP at 420 eV (PAW, Γ point, dipole correction) then relaxed it for up to 12 steps, towards 0.12 eV/Å. Atoms tagged 0 stayed where the potentials put them, and those tagged 2 moved as one body. A threshold shift is the vacuum step of a blank, which is the same stack with a layer of HfO₂, less this stack's. The learned potential is poor for open 4f shells, so it melted Y in place of Eu, and only the DFT relaxation tells the two apart. There Eu is trivalent, with its 4f electrons held in the core, so their levels are left out of the gap. Our DFT code has no PAW file of Eu, Gd or Yb with 4f in the core, so VASP calculated these cells. The undoped ones are our DFT code's. The blank's layer has as many cations as this one. What HSE06 adds to the blank is taken from a blank with eight. No cell was tested for whether bonds still join the silica to the hafnia.", "check_against_measurements": "At this dose the method failed its check. With La, Al and Y, mean shifts from the blank were 0.37 V off, where predicting no shift gives 0.29, though the three came out in the measured order. From the stack with no layer, which wasn't the check's zero, they were 0.20 V off. The measured values were interpolated or scaled from other doses, and the other elements and quantities are unchecked at this one. No measured shift was compared for Eu. No measured shift was compared for Lu.", "limits": "There is no silicon channel, gate metal or fixed charge, and the layer was put at the interface by hand. The potentials have no explicit long-range electrostatics. PET-MAD's energies favour large dipoles more than r²SCAN's do, so it probably exaggerates differences between layers. The slab's free faces can set its gap. The melt's height is fixed by an assumed volume for each oxide, which the added thickness mostly repeats.", "note": "This is one small glass. Its step scatters from glass to glass by 0.6 to 1.2 V, depending on the layer, so only the mean of many is a prediction. A state's shares are of its weight inside VASP's PAW spheres, and another division would give other shares.", "zero_of_the_shifts": "The blank only adds HfO₂ to HfO₂, which should shift nothing, yet its vacuum step lies 0.41 ± 0.05 V from that of the stack with no layer, for an unknown cause. So the zero of these shifts is unsure by about that much, and those from the blank were mostly more negative than the measured ones.", "threshold_shift_of_all_cells_V": {"mean": -0.545, "standard_error": 0.083, "cells": 128, "mean_from_the_stack_with_no_layer": -0.135}, "r2SCAN": {"vacuum_step_hafnia_less_silica_eV": -0.685, "slab_gap_eV": 4.063, "highest_filled_state_shares": {"O": 0.88, "Si": 0.0, "Hf": 0.01, "Lu": 0.02, "Eu": 0.09}, "lowest_empty_state_shares": {"O": 0.13, "Si": 0.0, "Hf": 0.87, "Lu": 0.0, "Eu": 0.0}, "threshold_shift_V": -1.108, "largest_force_left_eV_per_angstrom": 0.307, "dopants": {"Eu": {"effective_coordination_number": 5.63, "oxygen_bond_angstrom": 2.314, "share_of_its_oxygens_on_Si": 0.48, "share_of_its_oxygens_on_Hf": 0.48}, "Lu": {"effective_coordination_number": 5.2, "oxygen_bond_angstrom": 2.209, "share_of_its_oxygens_on_Si": 0.17, "share_of_its_oxygens_on_Hf": 0.74}}, "Si_O_Si_bridges": 41, "oxygens_on_one_Si": 14, "O_O_bonds": 0}, "structure_from_the_learned_potentials": {"cell_angstrom": [10.5, 10.5, 30.0], "elements": "O O O O O O Si Si Si O O O Si O Si Si Si Si O O O O O Si O O O Si O O Si O O O Si O O O Si O O Si O O O O O Si Si O Si O O O O O Si O O Si O Si O Si Si Si O O Si O O O O Hf Hf O Hf Hf O O Hf O O O Hf O O O O O O O Hf O Hf O O O O O Hf Hf O O O Hf Hf Hf O Hf O Hf O O O Hf O Hf O O O O O Hf O O O O O Hf O O Hf O Hf O O O Hf O O Hf Hf O O Lu Lu O O Eu Eu Eu O Eu O O Eu O Lu O Lu O O O O O O Lu O O O Lu O Eu", "tags": "110011000000110100011000011101011011011011000001000010111000010101010111122221121222212121222121212221222112111121121212212111122212111111112212111111111111111111111111111111", "positions_angstrom": [[9.682, 4.727, 12.384], [3.516, 5.334, 10.485], [2.245, 6.961, 5.794], [9.739, 0.756, 5.008], [1.18, 1.158, 10.948], [7.576, 10.248, 9.426], [4.377, 3.445, 6.576], [8.325, 4.834, 6.356], [2.793, 5.748, 6.722], [3.972, 4.904, 5.943], [1.731, 2.239, 8.646], [9.006, 8.667, 5.335], [6.012, 8.717, 13.856], [7.0, 9.933, 14.414], [6.05, 4.673, 8.584], [8.499, 0.791, 10.254], [5.438, 9.182, 6.412], [8.047, 7.608, 6.132], [8.058, 1.578, 6.778], [0.431, 3.689, 10.337], [4.082, 7.898, 10.281], [2.16, 9.079, 7.545], [0.265, 2.458, 6.584], [9.608, 6.411, 8.367], [4.755, 3.789, 8.136], [6.886, 3.997, 9.798], [2.505, 2.438, 16.605], [0.434, 10.136, 11.205], [3.973, 8.956, 5.736], [9.735, 8.029, 15.409], [6.451, 1.424, 6.656], [7.64, 1.862, 11.051], [1.865, 8.794, 17.495], [10.213, 9.863, 7.215], [0.004, 5.084, 11.058], [1.322, 5.816, 11.692], [1.187, 9.284, 5.137], [5.622, 6.133, 9.112], [2.85, 5.196, 11.982], [9.506, 5.06, 7.468], [9.684, 5.977, 9.948], [4.551, 9.116, 11.229], [5.422, 9.258, 8.055], [1.712, 4.614, 7.194], [3.032, 2.526, 6.462], [6.487, 8.022, 6.006], [5.645, 2.652, 5.944], [4.089, 6.487, 9.489], [9.346, 2.083, 5.918], [3.34, 6.514, 8.035], [2.411, 8.58, 6.009], [6.914, 4.845, 7.203], [9.333, 10.422, 11.34], [8.411, 7.38, 7.741], [0.663, 9.397, 9.756], [9.648, 1.559, 9.354], [0.57, 2.195, 9.794], [0.404, 7.352, 8.138], [8.251, 6.157, 5.419], [1.647, 2.975, 7.216], [6.047, 0.08, 5.852], [2.237, 7.422, 16.769], [5.942, 1.275, 8.189], [6.601, 3.127, 11.168], [10.173, 9.781, 5.594], [6.011, 10.402, 9.02], [8.738, 3.546, 5.434], [5.045, 10.397, 10.308], [0.667, 8.96, 8.158], [7.001, 3.821, 12.581], [0.752, 9.626, 12.696], [5.786, 8.795, 12.229], [6.529, 7.209, 14.217], [1.913, 4.493, 23.46], [8.91, 4.487, 23.466], [0.161, 0.351, 23.168], [0.166, 7.076, 24.562], [7.346, 8.607, 20.832], [4.185, 8.846, 19.104], [7.164, 5.602, 23.181], [0.084, 0.21, 20.489], [7.164, 0.353, 23.175], [5.415, 5.932, 24.992], [0.145, 3.073, 22.977], [3.662, 1.823, 24.561], [6.626, 6.93, 19.869], [1.911, 0.683, 24.978], [0.146, 3.367, 18.471], [5.41, 3.121, 24.946], [1.816, 9.692, 21.346], [1.921, 8.376, 24.924], [3.68, 8.325, 22.973], [0.157, 1.824, 24.56], [9.03, 5.092, 15.091], [3.671, 7.078, 24.561], [0.019, 5.615, 19.927], [8.916, 8.374, 24.938], [5.423, 9.488, 21.315], [1.917, 5.936, 24.984], [1.904, 3.123, 24.927], [5.416, 9.738, 23.457], [0.396, 7.283, 20.995], [8.912, 0.678, 24.986], [3.665, 0.353, 23.166], [5.421, 8.374, 24.936], [7.195, 3.075, 20.784], [5.288, 0.182, 19.303], [5.416, 4.487, 23.469], [8.807, 7.042, 17.995], [3.538, 3.05, 20.64], [1.966, 4.206, 21.297], [6.751, 10.496, 16.383], [5.407, 0.678, 24.984], [6.226, 1.92, 19.538], [0.088, 8.688, 19.692], [7.16, 1.824, 24.568], [3.688, 3.871, 18.801], [8.912, 9.737, 23.459], [0.202, 0.429, 18.466], [8.919, 5.931, 24.99], [3.67, 3.074, 22.98], [6.184, 5.689, 16.92], [3.668, 5.6, 23.176], [2.998, 3.122, 14.766], [4.572, 8.791, 14.594], [5.371, 3.889, 21.276], [7.486, 4.145, 19.037], [8.903, 3.121, 24.944], [7.158, 3.071, 22.983], [1.914, 9.742, 23.453], [8.903, 9.859, 21.393], [0.162, 5.599, 23.175], [8.634, 3.72, 13.697], [3.627, 1.156, 19.901], [0.14, 3.508, 20.573], [8.812, 4.312, 21.324], [1.134, 10.494, 15.554], [7.084, 9.704, 19.174], [3.417, 8.616, 20.903], [2.387, 7.01, 20.796], [0.16, 8.324, 22.976], [7.168, 7.078, 24.568], [8.45, 5.896, 19.554], [7.17, 8.322, 22.978], [9.081, 1.898, 20.224], [5.487, 7.409, 18.123], [0.442, 6.211, 14.878], [3.267, 1.314, 13.882], [1.026, 6.355, 17.051], [2.59, 9.636, 14.087], [3.409, 1.616, 11.74], [4.55, 6.304, 14.984], [2.214, 7.554, 15.119], [9.731, 10.362, 14.527], [3.662, 6.727, 17.09], [5.107, 2.625, 11.189], [7.883, 6.822, 15.955], [1.639, 4.506, 15.272], [9.032, 1.902, 18.016], [3.595, 6.05, 13.096], [5.727, 3.645, 17.5], [1.247, 1.83, 20.683], [4.918, 0.365, 17.334], [8.777, 10.481, 16.687], [4.59, 4.019, 15.472], [8.811, 7.159, 21.114], [9.289, 1.961, 14.126], [10.099, 8.814, 17.559], [2.732, 3.652, 12.551], [6.584, 8.535, 16.76], [7.123, 2.066, 16.868], [1.844, 4.294, 17.556], [3.323, 9.814, 11.978], [2.275, 0.506, 17.491]]}, "structure_after_r2SCAN": {"cell_angstrom": [10.5, 10.5, 30.0], "elements": "O O O O O O Si Si Si O O O Si O Si Si Si Si O O O O O Si O O O Si O O Si O O O Si O O O Si O O Si O O O O O Si Si O Si O O O O O Si O O Si O Si O Si Si Si O O Si O O O O Hf Hf O Hf Hf O O Hf O O O Hf O O O O O O O Hf O Hf O O O O O Hf Hf O O O Hf Hf Hf O Hf O Hf O O O Hf O Hf O O O O O Hf O O O O O Hf O O Hf O Hf O O O Hf O O Hf Hf O O Lu Lu O O Eu Eu Eu O Eu O O Eu O Lu O Lu O O O O O O Lu O O O Lu O Eu", "tags": "110011000000110100011000011101011011011011000001000010111000010101010111122221121222212121222121212221222112111121121212212111122212111111112212111111111111111111111111111111", "positions_angstrom": [[9.636, 4.837, 12.408], [3.425, 5.242, 10.318], [2.245, 6.961, 5.794], [9.739, 0.756, 5.008], [1.057, 1.151, 10.918], [7.486, 10.26, 9.494], [4.377, 3.445, 6.576], [8.325, 4.834, 6.356], [2.793, 5.748, 6.722], [3.972, 4.904, 5.943], [1.731, 2.239, 8.646], [9.006, 8.667, 5.335], [5.791, 8.711, 13.732], [6.754, 9.938, 14.293], [6.05, 4.673, 8.584], [8.432, 0.832, 10.247], [5.438, 9.182, 6.412], [8.047, 7.608, 6.132], [8.058, 1.578, 6.778], [0.278, 3.675, 10.298], [3.974, 7.871, 10.212], [2.16, 9.079, 7.545], [0.265, 2.458, 6.584], [9.608, 6.411, 8.367], [4.755, 3.789, 8.136], [6.954, 4.011, 9.743], [1.975, 2.523, 16.257], [0.35, 10.115, 11.156], [3.973, 8.956, 5.736], [9.436, 8.038, 15.118], [6.451, 1.424, 6.656], [7.631, 1.929, 11.066], [1.47, 8.8, 17.252], [10.213, 9.863, 7.215], [-0.088, 5.092, 11.022], [1.253, 5.835, 11.543], [1.187, 9.284, 5.137], [5.616, 6.123, 9.136], [2.759, 5.183, 11.809], [9.506, 5.06, 7.468], [9.591, 5.998, 9.938], [4.368, 9.12, 11.133], [5.422, 9.258, 8.055], [1.712, 4.614, 7.194], [3.032, 2.526, 6.462], [6.487, 8.022, 6.006], [5.645, 2.652, 5.944], [4.069, 6.454, 9.467], [9.346, 2.083, 5.918], [3.34, 6.514, 8.035], [2.411, 8.58, 6.009], [6.914, 4.845, 7.203], [9.258, 10.463, 11.334], [8.411, 7.38, 7.741], [0.596, 9.404, 9.718], [9.578, 1.541, 9.288], [0.494, 2.19, 9.751], [0.404, 7.352, 8.138], [8.251, 6.157, 5.419], [1.647, 2.975, 7.216], [6.047, 0.08, 5.852], [1.814, 7.419, 16.532], [5.942, 1.275, 8.189], [6.563, 3.179, 11.104], [10.173, 9.781, 5.594], [5.943, 10.415, 9.031], [8.738, 3.546, 5.434], [4.868, 10.427, 10.226], [0.667, 8.96, 8.158], [6.878, 3.908, 12.511], [0.58, 9.454, 12.578], [5.628, 8.876, 12.105], [6.291, 7.192, 14.004], [1.413, 4.75, 23.024], [8.41, 4.744, 23.031], [-0.338, 0.609, 22.733], [-0.333, 7.334, 24.126], [6.905, 8.867, 20.42], [3.766, 9.041, 18.692], [6.664, 5.86, 22.746], [-0.364, 0.463, 20.147], [6.664, 0.61, 22.74], [4.916, 6.19, 24.557], [-0.354, 3.331, 22.542], [3.163, 2.081, 24.126], [6.152, 7.169, 19.568], [1.412, 0.941, 24.543], [-0.208, 3.583, 18.099], [4.91, 3.378, 24.51], [1.354, 9.978, 20.941], [1.422, 8.634, 24.489], [3.18, 8.583, 22.537], [-0.342, 2.082, 24.125], [8.844, 5.056, 15.016], [3.171, 7.336, 24.125], [-0.482, 5.828, 19.602], [8.417, 8.631, 24.503], [4.98, 9.748, 20.883], [1.417, 6.194, 24.549], [1.405, 3.381, 24.492], [4.917, 9.996, 23.021], [-0.085, 7.484, 20.648], [8.413, 0.936, 24.55], [3.166, 0.61, 22.731], [4.921, 8.632, 24.5], [6.682, 3.302, 20.386], [4.854, 0.386, 18.956], [4.916, 4.745, 23.033], [8.409, 7.284, 17.809], [2.98, 3.17, 20.281], [1.487, 4.456, 20.885], [6.469, 10.495, 16.286], [4.908, 0.936, 24.548], [5.682, 2.172, 19.153], [-0.409, 8.921, 19.394], [6.661, 2.082, 24.133], [3.215, 3.899, 18.468], [8.412, 9.995, 23.024], [-0.12, 0.596, 18.154], [8.42, 6.188, 24.554], [3.171, 3.332, 22.544], [5.745, 5.743, 16.678], [3.168, 5.858, 22.741], [2.733, 3.134, 14.531], [4.33, 8.753, 14.418], [4.866, 4.088, 20.882], [6.954, 4.412, 18.726], [8.404, 3.379, 24.508], [6.659, 3.329, 22.548], [1.415, 10.0, 23.017], [8.405, 10.143, 20.981], [-0.337, 5.857, 22.74], [8.497, 3.743, 13.61], [3.131, 1.231, 19.519], [-0.328, 3.746, 20.168], [8.311, 4.532, 20.922], [0.763, 10.49, 15.359], [6.662, 9.964, 18.712], [2.933, 8.896, 20.48], [1.898, 7.306, 20.415], [-0.339, 8.581, 22.54], [6.669, 7.336, 24.132], [7.954, 6.11, 19.309], [6.67, 8.58, 22.542], [8.678, 2.135, 19.744], [5.0, 7.454, 17.854], [0.141, 6.261, 14.536], [3.11, 1.329, 13.7], [0.573, 6.381, 16.727], [2.35, 9.666, 13.989], [3.366, 1.602, 11.547], [4.222, 6.278, 14.836], [1.923, 7.541, 14.889], [9.376, 10.296, 14.221], [3.178, 6.658, 16.962], [5.079, 2.682, 11.002], [7.586, 6.801, 15.786], [1.554, 4.725, 14.904], [8.844, 2.034, 17.551], [3.564, 6.091, 12.809], [5.405, 3.633, 17.263], [0.839, 2.096, 20.329], [4.563, 0.563, 16.987], [8.481, 10.5, 16.435], [4.327, 3.917, 15.295], [8.336, 7.418, 20.801], [9.151, 2.019, 14.036], [9.781, 8.938, 17.267], [2.594, 3.649, 12.36], [6.121, 8.54, 16.515], [6.885, 2.148, 16.618], [1.526, 4.413, 17.185], [3.093, 9.788, 11.813], [1.985, 0.591, 17.267]]}, "run_times": ["melt and quench of 2 cells with the learned potential PET-MAD, 64 runs (174 atoms): 2,977 to 5,186 s each on 4 vCPUs (AMD EPYC, Intel Xeon).", "r²SCAN relaxation in VASP, 128 runs (174 atoms): 2,202 to 7,858 s each on 16 vCPUs (AMD EPYC, Intel Xeon).", "HSE06 single point in VASP, 4 runs (174 atoms): 1,638 to 2,605 s each on 16 vCPUs (AMD EPYC, Intel Xeon)."]}